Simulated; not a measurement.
{"formula": "Ni3Ti(PO4)4", "space_group": "Pm", "property": "magnetic moments under pressure", "method": {"name": "r²SCAN+U (U = 2.4 eV on Ni and 1.4 eV on Ti), from cells of slightly less and more volume with the shape and atoms relaxed, at 0 K", "program": "dft", "known_error": "In our tests of r²SCAN on three strongly magnetic metals, the net moment's fall with pressure was within 12% of the measured one in two of them, but three times too small in YFe₂, and in 29 crystals whose d ln m/d ln V was 1 or more, another meta-GGA found no magnetic order in half, and typically differed by a factor of two in the rest."}, "notes": ["The remaining notes are on the crystal's structure and ground state.", "r²SCAN+U can choose the wrong magnetic order, or give one to a crystal that really has none."], "caution": "The crystal's structure or ground state is in some doubt; see the notes after the results.", "structure": {"cell": {"a": 4.746, "b": 5.712, "c": 9.704, "beta": 90.34}, "sites": [["Ni", "1a", 0, 0, 0], ["Ni", "1a", 0.3793, 0, 0.5023], ["Ni", "1b", 0.5026, 0.5, 0.0493], ["Ti", "1b", 0.8853, 0.5, 0.5486], ["P", "1a", 0.5487, 0, 0.1802], ["P", "1a", 0.8465, 0, 0.6881], ["P", "1b", 0.0456, 0.5, 0.8733], ["P", "1b", 0.3127, 0.5, 0.3624], ["O", "1a", 0.1599, 0, 0.6694], ["O", "1a", 0.2293, 0, 0.1611], ["O", "1a", 0.6024, 0, 0.3339], ["O", "1a", 0.7638, 0, 0.8387], ["O", "1b", 0.0945, 0.5, 0.7161], ["O", "1b", 0.2668, 0.5, 0.2093], ["O", "1b", 0.6242, 0.5, 0.4004], ["O", "1b", 0.7276, 0.5, 0.8893], ["O", "2c", 0.1584, 0.295, 0.4383], ["O", "2c", 0.1999, 0.2905, 0.9419], ["O", "2c", 0.7005, 0.209, 0.1078], ["O", "2c", 0.701, 0.2111, 0.6093]], "relaxed_in": "r²SCAN+U (U = 2.4 eV on Ni and 1.4 eV on Ti)", "starting_structure": "a calculated one from the Alexandria database"}, "values": {"log_moment_slope_with_log_volume": 0.93, "hydrostatic_bulk_modulus_GPa": 64.9}, "ground_state": {"method": "r²SCAN+U", "program": "dft", "energy_above_hull_meV_per_atom": 96, "magnetic_order": "ferromagnetic", "kind_of_order_is_decided_in_this_method": false}, "notes_on_the_results": {"notes": ["With 2% less and more volume (steps of 0.02 in ln V), and the shape and atoms relaxed, in the same magnetic order, the pressure changes by +1.36 and −1.24 GPa, which is a bulk modulus of 64.9 GPa. Each 1% of volume changes a by 0.35%, b by 0.34% and c by 0.31%, and the angles too.", "The integral of the spin density's size, which is 0.24 μB per atom, changes by −1.83% when squeezed and by +1.90% when stretched, so d ln m/d ln V is 0.93. The net moment doesn't change.", "The remaining notes are on the crystal's structure and ground state.", "The magnetic order is undecided, since the lowest states are too close to rank with confidence.", "The ground state's Fermi level lies about 0.6 eV below a gap of about 2.2 eV, with 2 holes between them for every 24 atoms.", "The crystal comes out as a metal with its U, which suits insulators: a U favours moments, and an order of charges or orbitals that would open a gap can be missed."]}, "run_times": {"this_property": ["r²SCAN+U relaxation in a fixed cell, 7 runs (24 atoms, 336 k-points, spin-polarised): from 95 s to 5.6 min (both of those: 4 steps) on 16 vCPUs, summing to 23 min."]}}